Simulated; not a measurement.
{"what": "One H atom of 5 eV hits Si(100)-(2×1), with one Cl on each dimer atom, along the normal, as an ion from a plasma would", "aimed_at": "a point 0.1 Å from the highest Si atom", "series": "Other records change one of the energy, the projectile, the angle, the aim and the surface.", "method": "Born–Oppenheimer dynamics on r²SCAN forces from plane-wave PAW DFT in VASP, at a cutoff of 400 eV, with the PAW files Si_GW, H_GW and Cl_h, the Γ point, Gaussian smearing of 0.08 eV and no dipole correction. Our script moved the atoms by velocity Verlet, with a varying time step. The slab was relaxed in r²SCAN, to forces of 0.03 eV/Å, and starts at rest, with no thermal or zero-point motion. The H arrives as a neutral atom with 5 eV far from the surface, and stands for an ion that has been neutralised on its way in. It starts spin-polarised, and the total spin is free to change. The atoms at the slab's back are on weak springs, with friction and a mass of at least 16 daltons, so that they take up the shock as a deep solid would. Atoms over 6.1 Å to the side of the first contact have a weaker friction, which takes up what would have spread sideways, unless the projectile has touched them or they're off their sites. Spin-polarised states are tried as atoms come loose. They're also tried every 70 steps while a bond is broken. If a trial's state is lower, and the atom or group that gains the moment is loose, that gets the difference back as motion, having been pulled back by too high a state. Otherwise the difference is lost. Whatever comes clear of the slab is taken out of the cell, and its energy is corrected for the rest of its way by calculating it and the slab apart. The run ends 60 fs after the last atom had 1 eV or was on its way out, or at a limit of time or steps. It goes on for up to 510 fs after the hardest collision while a halogen, or a projectile heavier than He, is driven in and most of the energy is potential, since it may then rebound. If a bond has changed, an atom other than H is over 2 Å from its place, or the slab has gained or lost an atom, it's then relaxed with its back held, which is a sudden quench.", "surface": "The slab was cut from the bulk crystal, with 7 atomic layers and an H-capped back. The lowest 2 layers and their H are held. For this impact it was repeated sideways, to 2 times the area and thickened by 2.7 Å of its crystal. The cell is Si₁₄₄Cl₁₆H₃₂, over 236 Å², and 13.6 Å thick. Here only 64 atoms count as its back, and the rest are free.", "known_errors": "This is one trajectory, and no yield or mean. The first collision changes smoothly with the aim and the energy, but what leaves and what damage stays can change wholly with a shift of a few tenths of an Å, as a real surface's vibrations would bring. The surface is undamaged, where one under a plasma is soon disordered. The electrons stay in their ground state, so an ion's neutralisation energy and any heating of the electrons are left out. Along the part of its path that lies no more than 1 Å outside the slab, Lindhard and Scharff's formula puts the projectile's loss to them at 1.8 eV (36% of its energy), which is only a rough guide for so slow an atom. The usual cells' sizes and frictions were tested with the learned potential NEP89 and a ZBL repulsion, on 780 impacts of Ar at 25 to 75 eV on 13 surfaces, against cells of about 800 to 1,500 atoms, which for the amorphous ones were wider but no deeper. The projectile's fate was the same in 97%, and the energy that it kept differed by a mean 0.4% of the impact's. Where either cell lost an atom off its top, both lost as many in about 70%. The counts of broken bonds differed by 28% of their mean. This sort of impact hasn't been checked against measurements.", "depths": "Depths count down from the host's top, which is the highest atom of its own elements in the slab at rest, outside any loose molecule, and are negative above that. Bonds are judged by distance.", "first_atoms_near_the_line_of_flight_in_r²SCAN": [{"atom": "Cl", "depth_Å": -1.93, "off_the_line_by_Å": 0.75, "bonded_to": "1 Si", "its_shortest_bond_Å": 2.06, "Bader_charge_e": -0.73}, {"atom": "Si", "depth_Å": 0.0, "off_the_line_by_Å": 0.1, "bonded_to": "3 Si and 1 Cl", "its_shortest_bond_Å": 2.06, "Bader_charge_e": 0.68}, {"atom": "Si", "depth_Å": 1.21, "off_the_line_by_Å": 1.95, "bonded_to": "4 Si", "its_shortest_bond_Å": 2.35}, {"atom": "Si", "depth_Å": 4.02, "off_the_line_by_Å": 1.18, "bonded_to": "4 Si", "its_shortest_bond_Å": 2.33}], "the_hardest_collision": {"about": "The step with the greatest force on the projectile, before anything had left. Its potential energy counts from the slab at rest and the projectile far away, and is a single point in each method on r²SCAN's structures. ", "fs": 80.0, "depth_Å": -1.77, "nearest_atom": "Cl", "distance_Å": 1.0, "r²SCAN_force_eV_per_Å": 20.5, "the_projectile's_kinetic_energy_eV": 0.08, "potential_energy_eV": {"r²SCAN": 3.98, "r²SCAN+rVV10": 3.91, "PBEsol": 3.56, "RPBE": 4.09}, "the_methods'_spread": "0.53 eV, which is 11% of the impact's energy"}, "starting_structure": {"about": "36 atoms at and beneath the first contact, relaxed in r²SCAN. All places are in Cartesian Å, with x and y from the aim, and z from the host's top. The line of flight crosses x = y = 0 at z = 0.00.", "cell": [[10.872, 10.872, 0.0], [-10.872, 10.872, 0.0], [0.0, 0.0, 27.6]], "r²SCAN_gap_on_these_k-points_eV": 1.22, "atoms": ["Cl 2.11 -2.23 1.94", "Cl -3.33 3.20 1.94", "Cl 4.82 0.48 1.94", "Cl -0.61 -4.95 1.94", "Cl -0.59 0.46 1.93", "Cl 2.13 3.18 1.93", "Cl -3.31 -2.25 1.93", "Si 1.62 -1.74 0.00", "Si 4.33 0.97 0.00", "Si -1.10 -4.46 0.00", "Si -3.82 3.69 0.00", "Si -0.09 -0.03 0.00", "Si 2.62 2.68 0.00", "Si -2.81 -2.75 0.00", "Si 3.41 -0.82 -1.21", "Si 0.69 -3.54 -1.21", "Si -2.02 4.61 -1.21", "Si -4.74 1.90 -1.21", "Si 0.83 1.76 -1.21", "Si -1.89 -0.96 -1.21", "Si 3.55 4.48 -1.21", "Si -4.61 -3.67 -1.21", "Si -0.60 3.19 -2.45", "Si -3.32 0.47 -2.45", "Si 4.84 -2.25 -2.45", "Si 2.12 -4.96 -2.45", "Si 2.12 0.47 -2.69", "Si -0.59 -2.25 -2.69", "Si -1.96 1.83 -3.84", "Si 0.76 4.54 -3.84", "Si -4.67 -0.89 -3.84", "Si 0.77 -0.89 -4.02", "Si 3.48 1.82 -4.02", "Si -1.95 -3.61 -4.02", "Si -0.62 0.49 -5.29", "Si 2.15 -2.28 -5.29"]}, "run_times": ["r²SCAN relaxation in VASP (192 atoms): 1,309 s on 32 vCPUs (AMD EPYC).", "single points of a free atom or molecule in VASP, in several spin states (r²SCAN) (1 atoms): 30 s on 16 vCPUs (AMD EPYC).", "a leg of a r²SCAN trajectory in VASP, 9 runs (193 atoms): 3,064 to 7,540 s each on 32 vCPUs (AMD EPYC, Intel Xeon).", "single points in VASP (r²SCAN, r²SCAN+rVV10, PBEsol, RPBE), 2 runs (192 to 193 atoms): 635 to 723 s each on 32 vCPUs (AMD EPYC).", "single points of a free atom or molecule in VASP, in several spin states (r²SCAN, r²SCAN+rVV10, PBEsol, RPBE) (1 atoms): 65 s on 16 vCPUs (AMD EPYC).", "r²SCAN single point in VASP, with Bader's charges by critic2 (192 atoms): 836 s on 32 vCPUs (Intel Xeon)."]}